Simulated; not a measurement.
{"formula": "Hf2Al4C5", "space_group": "R-3m", "property": "orbital make-up of the electronic states", "method": {"name": "r²SCAN, with Löwdin's projections of the states", "program": "our DFT code", "known_error": "In our tests on 61 crystals, our DFT code and VASP agreed within 0.05 eV on a centre and 1 point on a share nine times in ten, but another choice of orbitals often changes a share by 10 to 60% of itself, and typically moves a centre by 0.1 eV, or by 0.3 for an early metal's d and 0.7 for a metal's p."}, "notes": ["Our DFT code projects the states on free atoms' orbitals, made orthogonal by Löwdin's method, and our own script averages over energy, so counts and shares are approximate.", "A shell's centre is the mean energy of the middle 80% of its filled states, over all its element's atoms, and its marks are the means around their 10% and 90% points. Its count includes its share of the bonds, so a formally empty shell has one too.", "Energies are from the Fermi level, and states are counted down to −17 eV. A shell may have gaps between its marks, so its centre is a mean and needn't be a level. Weight in a distant band can pull a mark far out, and the centre too.", "Densities of states are of both spins, and are converged to about 5%, except beside narrow peaks and in dips. Those at the Fermi level are averaged over about 0.1 eV, so beside a steep edge they take in its tail.", "The rest of the states lies in shells that aren't named, such as most elements' outer s, or in no orbital, as between the atoms. Most metals' empty p shells aren't projected on, so their neighbours' counts and shares take in part of that weight.", "These states are calculated without spin–orbit coupling, which would split Hf 5d."], "structure": {"cell": {"a": 3.32, "c": 40.822}, "sites": [["Hf", "6c", 0, 0, 0.366], ["Al", "6c", 0, 0, 0.0887], ["Al", "6c", 0, 0, 0.1892], ["C", "3a", 0, 0, 0], ["C", "6c", 0, 0, 0.136], ["C", "6c", 0, 0, 0.2671]], "relaxed_in": "r²SCAN", "starting_structure": "a calculated one from the Materials Project"}, "values": {"filled_shells": {"Hf 5d": {"electrons_per_atom": 2.7, "centre_eV": null, "lower_mark_eV": null, "upper_mark_eV": -1.6}, "Al 3p": {"electrons_per_atom": 1.5, "centre_eV": null, "lower_mark_eV": null, "upper_mark_eV": -1.6}, "C 2p": {"electrons_per_atom": 3.7, "centre_eV": -2.92, "lower_mark_eV": -5.7, "upper_mark_eV": -0.9}}, "states_at_the_fermi_level_per_eV_per_atom": 0.16, "mean_states_per_eV_per_atom_in_ranges_from_the_fermi_level": {"−1.5 to 0 eV": 0.34, "−0.3 to 0 eV": 0.18, "0 to 0.3 eV": 0.098, "0 to 1.5 eV": 0.082}, "shares_at_the_fermi_level_percent": {"C 2p": 72, "Hf 5d": 19, "Al 3p": 3, "the rest": 5}, "states_at_the_fermi_level_per_eV_per_atom_of_its_element": {"Hf 5d": 0.16, "Al 3p": 0.014, "C 2p": 0.25}}, "ground_state": {"method": "r²SCAN", "program": "our DFT code", "energy_above_hull_meV_per_atom": 19, "magnetic_order": "none"}, "notes_on_the_results": {"notes": ["Part of Hf 5d lies far down, among the s bands, which pull its lower mark down to −10.5 eV, and can pull its centre too, which comes out at −4.17 eV, so neither is given as a value.", "Part of Al 3p lies far down, among the s bands, which pull its lower mark down to −12.0 eV, and can pull its centre too, which comes out at −6.24 eV, so neither is given as a value.", "Within 1.5 eV of the Fermi level the density of states, per eV and atom and averaged over about 0.1 eV, is highest (0.63) at the lower end of that range. Within 1.5 eV of the Fermi level it is lowest (0.062) at +0.35 eV."]}, "run_times": {"this_property": ["Our DFT code, r²SCAN single point with density of states (11 atoms, 12×12×12 k-mesh, 23×23×23 k-mesh for the density of states): 40 s on 16 vCPUs (AMD EPYC)."]}}